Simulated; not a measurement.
{"formula": "CdZn4Te4S", "space_group": "Imm2", "property": "lattice thermal conductivity", "of": {"temperature_K": 300}, "method": {"name": "the phonons' Boltzmann equation with three-phonon, four-phonon and isotope scattering, and wave-like tunnelling between branches, on forces from r²SCAN+rVV10", "program": "The DFT code, phono3py 4.13 and FourPhonon 1.3, with our own scripts for the force constants", "known_error": "In our test of r²SCAN near 300 K on 44 crystals that are bonded in three dimensions, it lay typically 13% above single crystals' measured values and 50% above polycrystals', and one in ten was off by a factor of 2."}, "notes": ["Cd and Zn are ordered here on sites with like surroundings, over which a real sample may mix them at random. The conductivity is the ordered model's. Scattering by disorder is left out, so the disordered alloy's may be several times lower, above all where it mixes unlike masses.", "The conductivity is a mean over directions, for the perfect lattice as it is at 0 K, whether or not that survives to this temperature.", "The force constants were fitted to the forces in 142 randomly displaced supercells, with Born charges found by perturbation theory with r²SCAN.", "The strongest bonds set the cubic forces' share, which says little of a loosely held atom.", "The carriers' medians are weighted by the heat that each mode carries, and that of the free path needn't be the product of the other two. These medians follow whichever modes still carry the heat, so more scattering can raise them.", "Branches are counted from the lowest at each wavevector.", "The phonons' mesh has 990 wavevectors, and a listed mode's share of the heat is that of all its equivalent wavevectors together. The modes nearest Γ also stand for the longer waves that the mesh misses, so their shares, and those of the lowest frequencies, depend on the mesh. The four-phonon rates are sampled at random, so the lifetime and share of a mode that is scattered mostly that way can be far off.", "Tunnelling between branches is in the conductivity, and is left out of the shares of the heat and of the medians.", "The grains' walls are taken to scatter every phonon. The values by axis within one grain have the bulk crystal's tunnelling.", "An element's sites are numbered in the order in which the structure lists them.", "Wavevectors q are in the reciprocal axes of the conventional cell. After ≡ comes the shortest equivalent one.", "The values leave out spin–orbit coupling.", "The remaining notes are on the crystal's structure and ground state.", "The gap in r²SCAN+rVV10 is typically 20 to 30% too narrow, by our tests.", "With spin–orbit coupling a gap in r²SCAN+rVV10 is usually too narrow, so it needn't be nearer the real one than the gap without."], "values": {"conductivity_W_per_m_K": 8.5, "conductivity_by_axis_W_per_m_K": {"a": 10, "b": 7.4, "c": 8.1}, "isotopically_pure_conductivity_W_per_m_K": 8.8, "conductivity_in_100_nm_grains_W_per_m_K": 3.7, "conductivity_by_axis_within_one_100_nm_grain_W_per_m_K": {"a": 4.7, "b": 2.9, "c": 3.4}, "frequency_below_which_heat_is_carried_in_100_nm_grains_cm-1": {"50%": 45, "90%": 94}, "percent_of_heat_by_the_lowest_three_branches_in_100_nm_grains": 50, "lattice_thermal_diffusivity_mm2_per_s": 5.9, "isochoric_heat_capacity_MJ_per_m3_K": 1.45, "heat_carriers": {"median_free_path_nm": 200, "median_speed_km_per_s": 2.0, "median_lifetime_ps": 92, "percent_of_heat_capacity_that_carries_half_the_heat": 0.76}, "frequency_below_which_heat_is_carried_cm-1": {"50%": 31, "90%": 71}, "percent_of_heat_by_frequency_cm-1": {"0 to 20": 17, "20 to 30": 28, "30 to 40": 21, "40 to 50": 12, "50 to 60": 6, "60 to 70": 4, "70 to 80": 3, "80 to 90": 2, "90 to 100": 2, "over 100": 3}, "percent_of_heat_by_branch": {"1": 26, "2": 24, "3": 23, "4": 5, "5": 2, "6": 3, "7 to 30": 17}, "modes_that_carry_the_most_heat": [{"branch": 3, "at": "q = (1/15, 1/3, 0)", "equivalent_wavevectors": 4, "frequency_cm-1": 27, "speed_km_per_s": 3.5, "lifetime_ps": 210, "percent_of_heat": 3.1}, {"branch": 3, "at": "q = (1/15, 0, 0)", "equivalent_wavevectors": 2, "frequency_cm-1": 21, "speed_km_per_s": 4.0, "lifetime_ps": 290, "percent_of_heat": 3.1}, {"branch": 3, "at": "q = (0, 1/3, 0)", "equivalent_wavevectors": 2, "frequency_cm-1": 21, "speed_km_per_s": 3.8, "lifetime_ps": 260, "percent_of_heat": 2.7}, {"branch": 3, "at": "q = (1/15, 1/3, 1/11)", "equivalent_wavevectors": 8, "frequency_cm-1": 34, "speed_km_per_s": 3.6, "lifetime_ps": 96, "percent_of_heat": 2.6}, {"branch": 3, "at": "q = (0, 0, 1/11)", "equivalent_wavevectors": 2, "frequency_cm-1": 18, "speed_km_per_s": 3.6, "lifetime_ps": 250, "percent_of_heat": 2.1}, {"branch": 3, "at": "q = (1/15, 0, 1/11)", "equivalent_wavevectors": 4, "frequency_cm-1": 30, "speed_km_per_s": 4.1, "lifetime_ps": 89, "percent_of_heat": 1.7}, {"branch": 1, "at": "q = (1/15, 1/3, 1/11)", "equivalent_wavevectors": 8, "frequency_cm-1": 15, "speed_km_per_s": 1.8, "lifetime_ps": 250, "percent_of_heat": 1.6}, {"branch": 3, "at": "q = (0, 1/3, 1/11)", "equivalent_wavevectors": 4, "frequency_cm-1": 31, "speed_km_per_s": 4.0, "lifetime_ps": 81, "percent_of_heat": 1.5}], "heat_capacity_weighted_anharmonic_linewidth_percent_of_frequency": 1.1, "cubic_forces_at_classical_thermal_displacements_percent_of_harmonic": 22, "four_phonon_percent_of_heat_carrying_phonons_scattering": 18, "tunnelling_percent_of_conductivity": 2}, "structure": {"cell": {"a": 4.276, "b": 21.19, "c": 6.039}, "sites": [["Cd", "2a", 0, 0, 0], ["Zn", "4d", 0, 0.2031, 0.0543], ["Zn", "4d", 0, 0.4078, 0.0528], ["Te", "4d", 0, 0.1009, 0.3018], ["Te", "4d", 0, 0.3045, 0.3023], ["S", "2b", 0, 0.5, 0.2638]], "relaxed_in": "r²SCAN+rVV10", "starting_structure": "a calculated one, made by putting other elements into a structure from the Materials Project or the Crystallography Open Database and relaxing it with the learned potential PET-OMat"}, "ground_state": {"method": "r²SCAN+rVV10", "program": "dft", "energy_above_hull_meV_per_atom": 28, "magnetic_order": "none"}, "notes_on_the_results": {"notes": ["The conductivity would be 24% higher without four-phonon scattering, and 1% lower in the relaxation-time approximation.", "Our own correction for the longest sound waves, which phono3py's mesh samples poorly, gives 12% of the conductivity.", "Tunnelling isn't calculated again for the mean values without four-phonon scattering, with one isotope of each element and in grains, but is held at 0.17 W/(m K).", "By the fitted force constants, the lowest optical mode at Γ is 42 cm⁻¹, moving the atoms mostly along a, with 64% of its kinetic energy on Te (47% on Te1 and 18% on Te2) and 36% on Zn (26% on Zn2); and the lowest mode of the waves that double the cell, at the zone-boundary point q = (0, 0, 1) ≡ (0, 1, 0), is 23 cm⁻¹, moving the atoms mostly along a, with 66% of its kinetic energy on Te (45% on Te2 and 21% on Te1) and 34% on Zn (24% on Zn1 and 10% on Zn2). Under 40 cm⁻¹ the fit can be off by tens of cm⁻¹, and can hide a weak instability.", "A separate calculation of its harmonic spectrum, by frozen waves, found no imaginary mode at its own wavevectors."]}, "run_times": {"this_property": ["Drawing of randomly displaced supercells: 1 s on 4 vCPUs (AMD EPYC).", "r²SCAN+rVV10 single point, 146 runs: from 9 s (30 atoms, 8 k-points) to 36 s (50 atoms, 16 k-points) on 16 vCPUs (AMD EPYC), summing to 39 min.", "r²SCAN DFPT permittivity and Born charges with their ground state (10 atoms, 64 k-points, 432-point k-mesh for the density and further k-points of its own for the field's response): 1.8 min on 16 vCPUs (AMD EPYC).", "phono3py and FourPhonon, phonon Boltzmann transport with three-phonon scattering and randomly sampled four-phonon processes, after a fit of force constants to given forces (10 atoms, 990 three-phonon q-points): 3.8 min on 16 vCPUs (Intel Xeon).", "Together these used 12 vCPU-hours."]}}